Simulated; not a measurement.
{"material": "amorphous SiO₂/largely crystalline HfO₂ with an oxide layer of 75% Nd and 25% In", "family": "dipole layers between amorphous silica and largely crystalline hafnia", "design": {"dopant": "In", "codopant": "Nd", "share": 75}, "added_cations_1e14_per_cm2": {"In": 1.81, "Nd": 5.44}, "method": "Learned potentials made this structure. NEP89 quenched the two films, and PET-MAD relaxed them, and then, with every mass set to 25 u, melted the middle of the stack at 5000 K, held it at 3200 K for 4.5 ps, cooled it to 1400 K in 9 ps and then to 100 K, and relaxed it. r²SCAN in our DFT code at 500 eV (PAW, Γ point, dipole correction) then relaxed it for up to 12 steps, towards 0.12 eV/Å. Atoms tagged 0 stayed where the potentials put them, and those tagged 2 moved as one body. The undoped stacks' and crystalline oxides' values were calculated beforehand in our DFT code, with the same PAW files. A threshold shift is the vacuum step of a blank, which is the same stack with a layer of HfO₂, less this stack's. The learned potential is poor for open 4f shells, so it melted La in place of Nd, and only the DFT relaxation tells the two apart. There Nd is trivalent, with its 4f electrons held in the core, so their levels are left out of the gap.", "check_against_measurements": "This method missed its check: for six elements, differences between mean shifts were 0.32 V off, where 0.25 was allowed and predicting no change gives 0.44. That supports a large change's direction, and not its size. The other quantities are unchecked. No measured shift was compared for In. No measured shift was compared for Nd.", "limits": "There is no silicon channel, gate metal or fixed charge, and the layer was put at the interface by hand. The potentials have no explicit long-range electrostatics. PET-MAD's energies favour large dipoles more than r²SCAN's do, so it probably exaggerates differences between layers. The slab's free faces can set its gap. The melt's height is fixed by an assumed volume for each oxide, which the added thickness mostly repeats.", "note": "This is one small glass. Its step scatters from glass to glass by 0.6 to 1.2 V, depending on the layer, so only the mean of many is a prediction. A state's shares are as our DFT code divides it among the atoms, and another division would give other shares.", "caution": "Some of these results are doubtful; see the notes after them.", "zero_of_the_shifts": "The blank only adds HfO₂ to HfO₂, which should shift nothing, yet its vacuum step lies 0.26 ± 0.05 V from that of the stack with no layer, for an unknown cause. So the zero of these shifts is unsure by about that much, and those from the blank were mostly more negative than the measured ones.", "threshold_shift_of_all_cells_V": {"mean": -0.506, "standard_error": 0.07, "cells": 128, "mean_from_the_stack_with_no_layer": -0.242}, "r2SCAN": {"vacuum_step_hafnia_less_silica_eV": -1.384, "slab_gap_eV": 4.112, "highest_filled_state_shares": {"O": 0.94, "Si": 0.06, "Hf": 0.0, "Nd": 0.0, "In": 0.0}, "lowest_empty_state_shares": {"O": 0.55, "Si": 0.04, "Hf": 0.09, "Nd": 0.11, "In": 0.21}, "threshold_shift_V": -0.2, "largest_force_left_eV_per_angstrom": 0.143, "dopants": {"In": {"effective_coordination_number": 6.08, "oxygen_bond_angstrom": 2.204, "share_of_its_oxygens_on_Si": 0.31, "share_of_its_oxygens_on_Hf": 0.85}, "Nd": {"effective_coordination_number": 5.3, "oxygen_bond_angstrom": 2.382, "share_of_its_oxygens_on_Si": 0.65, "share_of_its_oxygens_on_Hf": 0.38}}, "Si_O_Si_bridges": 38, "oxygens_on_one_Si": 19, "O_O_bonds": 0}, "structure_from_the_learned_potentials": {"cell_angstrom": [10.5, 10.5, 29.0], "elements": "O O Si O O O O Si O O O Si O O O Si O Si Si O O O O O O O Si O Si Si O O O Si O O Si O Si O Si O O O O Si O O Si O Si O O O O Si O O Si O O Si Si O O Si Si O Si Si O O O Hf O Hf O Hf Hf Hf Hf Hf O O O O O Hf O O O O O O O Hf O Hf O Hf O Hf O O Hf O Hf O Hf O O O Hf O O O O Hf O O O O O Hf O Hf Hf O O O Hf O Hf O O O O Hf O Hf O O O O O O Nd O O O Nd O O O In O Nd Nd O O Nd In O Nd", "tags": "01110110011110011111010011011001010100000110011000001100011110110000110111122212122222121112121122212221112212111122212212121121121111112222212111111111111111111111", "positions_angstrom": [[8.967, 6.445, 8.14], [7.375, 3.287, 16.416], [1.739, 4.113, 11.959], [5.076, 6.652, 9.799], [9.405, 0.626, 8.026], [0.437, 6.221, 15.206], [9.277, 4.893, 10.296], [9.169, 3.607, 6.271], [5.308, 5.463, 5.312], [8.625, 2.538, 11.284], [7.345, 8.375, 16.333], [7.435, 9.555, 15.166], [1.177, 8.725, 11.612], [7.286, 8.563, 7.904], [1.901, 3.538, 7.553], [2.652, 9.515, 15.278], [5.568, 2.516, 6.974], [2.05, 4.348, 8.951], [9.528, 10.401, 9.458], [2.714, 9.553, 9.653], [4.008, 9.13, 7.393], [3.644, 4.708, 9.091], [6.119, 5.39, 7.745], [0.86, 5.498, 8.814], [2.562, 0.452, 11.821], [6.044, 9.136, 14.449], [3.455, 10.267, 8.388], [8.209, 0.207, 10.348], [1.66, 10.087, 10.845], [6.698, 5.622, 6.193], [3.082, 10.198, 5.231], [0.386, 0.351, 10.199], [2.336, 0.606, 7.564], [6.456, 1.896, 16.21], [7.866, 4.524, 5.846], [2.63, 3.3, 13.059], [9.377, 0.523, 6.399], [7.292, 7.122, 5.838], [1.704, 3.716, 5.95], [3.676, 7.601, 5.097], [1.979, 0.696, 5.97], [2.705, 8.462, 14.02], [2.107, 7.28, 18.218], [3.804, 6.419, 7.277], [4.608, 0.813, 8.911], [7.499, 6.02, 13.233], [6.292, 1.344, 11.968], [8.884, 2.026, 5.947], [8.414, 7.812, 8.814], [9.402, 3.874, 7.856], [4.685, 5.792, 8.468], [0.396, 0.261, 5.822], [1.81, 3.608, 10.386], [2.109, 5.678, 12.204], [2.661, 4.949, 5.388], [9.754, 5.168, 8.761], [0.123, 4.007, 5.589], [0.146, 3.913, 12.381], [7.402, 1.542, 10.867], [6.318, 6.388, 12.172], [7.619, 7.477, 10.192], [7.172, 8.71, 6.27], [9.192, 3.988, 11.649], [6.727, 2.208, 9.49], [8.358, 9.813, 5.901], [4.127, 9.036, 5.776], [3.829, 6.07, 5.694], [2.122, 2.226, 5.394], [6.154, 7.385, 10.847], [5.647, 1.909, 8.363], [5.762, 9.239, 5.604], [9.629, 8.801, 9.161], [0.184, 3.377, 16.34], [5.305, 7.655, 15.765], [0.325, 1.801, 20.003], [3.843, 9.457, 22.368], [0.341, 5.576, 23.848], [2.09, 1.62, 23.471], [3.734, 8.535, 18.528], [7.338, 4.213, 22.378], [5.552, 5.823, 19.725], [2.091, 6.873, 23.476], [9.081, 5.623, 21.896], [7.343, 8.021, 23.903], [9.079, 0.372, 21.885], [0.341, 8.019, 23.898], [3.848, 9.756, 20.23], [0.34, 4.21, 22.373], [7.3, 1.738, 19.96], [9.036, 4.528, 18.295], [9.129, 7.16, 18.053], [5.594, 8.343, 22.087], [5.628, 4.392, 18.257], [2.09, 5.622, 21.892], [9.122, 1.957, 18.151], [9.118, 5.922, 19.81], [7.338, 2.768, 23.9], [7.34, 9.459, 22.368], [9.087, 3.097, 22.084], [0.347, 3.261, 18.496], [9.09, 8.343, 22.084], [0.339, 9.458, 22.369], [7.335, 0.326, 23.842], [0.296, 4.495, 20.204], [5.616, 0.543, 19.736], [0.3, 9.798, 20.242], [9.086, 1.622, 23.47], [5.589, 3.096, 22.086], [2.083, 0.679, 19.772], [5.592, 5.625, 21.894], [1.996, 2.054, 18.168], [0.309, 6.995, 20.087], [3.661, 3.315, 18.394], [3.146, 0.485, 14.951], [3.842, 0.323, 23.841], [2.092, 3.093, 22.081], [0.341, 2.766, 23.893], [9.149, 0.594, 19.786], [5.588, 0.373, 21.882], [3.841, 8.018, 23.898], [7.261, 6.995, 19.81], [2.091, 8.343, 22.084], [7.326, 4.493, 20.239], [5.592, 6.872, 23.481], [2.102, 9.836, 18.322], [7.415, 8.471, 18.428], [5.588, 1.619, 23.471], [9.185, 9.828, 18.076], [3.817, 4.495, 20.161], [0.332, 0.325, 23.841], [7.387, 3.229, 18.607], [3.732, 8.778, 16.37], [2.065, 5.943, 19.783], [7.46, 9.698, 20.15], [3.974, 1.743, 19.713], [5.865, 1.796, 17.75], [7.337, 5.576, 23.858], [9.089, 6.873, 23.48], [3.837, 2.765, 23.9], [3.841, 4.21, 22.375], [2.088, 0.37, 21.888], [3.728, 3.637, 16.424], [3.84, 5.575, 23.85], [5.499, 7.149, 17.766], [8.653, 7.077, 13.521], [4.286, 6.083, 15.144], [3.274, 7.656, 11.896], [5.628, 9.609, 18.338], [8.947, 9.725, 14.621], [3.924, 7.029, 19.933], [10.03, 0.776, 16.216], [5.306, 8.618, 11.364], [8.174, 4.614, 12.761], [6.887, 5.758, 14.775], [5.467, 4.406, 15.609], [5.551, 2.345, 14.963], [4.22, 1.312, 13.066], [9.085, 5.467, 16.08], [2.001, 4.585, 18.268], [7.356, 0.575, 15.9], [2.023, 4.537, 15.158], [0.379, 8.46, 18.513], [1.049, 9.529, 15.721], [0.162, 8.139, 13.779]]}, "structure_after_r2SCAN": {"cell_angstrom": [10.5, 10.5, 29.0], "elements": "O O Si O O O O Si O O O Si O O O Si O Si Si O O O O O O O Si O Si Si O O O Si O O Si O Si O Si O O O O Si O O Si O Si O O O O Si O O Si O O Si Si O O Si Si O Si Si O O O Hf O Hf O Hf Hf Hf Hf Hf O O O O O Hf O O O O O O O Hf O Hf O Hf O Hf O O Hf O Hf O Hf O O O Hf O O O O Hf O O O O O Hf O Hf Hf O O O Hf O Hf O O O O Hf O Hf O O O O O O Nd O O O Nd O O O In O Nd Nd O O Nd In O Nd", "tags": "01110110011110011111010011011001010100000110011000001100011110110000110111122212122222121112121122212221112212111122212212121121121111112222212111111111111111111111", "positions_angstrom": [[8.967, 6.445, 8.14], [7.841, 3.183, 15.835], [1.695, 4.142, 11.872], [5.072, 6.668, 9.779], [9.405, 0.626, 8.026], [0.744, 6.237, 14.943], [9.269, 4.874, 10.284], [9.169, 3.607, 6.271], [5.308, 5.463, 5.312], [8.606, 2.447, 11.139], [7.788, 8.358, 15.78], [7.853, 9.504, 14.604], [1.186, 8.809, 11.478], [7.286, 8.563, 7.904], [1.901, 3.538, 7.553], [2.903, 9.313, 14.888], [5.273, 2.639, 6.961], [2.042, 4.344, 8.937], [9.5, 10.382, 9.438], [2.711, 9.552, 9.642], [4.008, 9.13, 7.393], [3.618, 4.752, 9.12], [6.119, 5.39, 7.745], [0.86, 5.498, 8.814], [2.51, 0.66, 11.677], [6.48, 9.04, 13.9], [3.455, 10.267, 8.388], [8.146, 0.124, 10.291], [1.639, 10.204, 10.788], [6.698, 5.622, 6.193], [3.082, 10.198, 5.231], [0.34, 0.415, 10.15], [2.336, 0.606, 7.564], [6.899, 1.821, 15.631], [7.866, 4.524, 5.846], [2.707, 3.436, 12.938], [9.377, 0.523, 6.399], [7.292, 7.122, 5.838], [1.704, 3.716, 5.95], [3.676, 7.601, 5.097], [1.979, 0.696, 5.97], [2.858, 8.289, 13.615], [2.616, 7.176, 17.549], [3.804, 6.419, 7.277], [4.608, 0.813, 8.911], [7.676, 5.961, 13.006], [6.129, 1.413, 11.66], [8.884, 2.026, 5.947], [8.414, 7.812, 8.814], [9.402, 3.874, 7.856], [4.685, 5.792, 8.468], [0.396, 0.261, 5.822], [1.783, 3.565, 10.332], [1.968, 5.737, 12.018], [2.661, 4.949, 5.388], [9.754, 5.168, 8.761], [0.123, 4.007, 5.589], [0.136, 3.786, 12.309], [7.347, 1.508, 10.676], [6.401, 6.341, 12.088], [7.622, 7.502, 10.185], [7.172, 8.71, 6.27], [9.195, 3.867, 11.557], [6.827, 2.156, 9.223], [8.358, 9.813, 5.901], [4.127, 9.036, 5.776], [3.829, 6.07, 5.694], [2.122, 2.226, 5.394], [6.162, 7.396, 10.836], [5.569, 1.936, 8.274], [5.762, 9.239, 5.604], [9.65, 8.785, 9.141], [0.566, 3.318, 15.787], [5.768, 7.56, 15.222], [0.742, 1.738, 19.414], [4.295, 9.414, 21.735], [0.794, 5.533, 23.215], [2.542, 1.578, 22.839], [4.216, 8.459, 17.953], [7.79, 4.17, 21.745], [6.003, 5.768, 19.088], [2.543, 6.83, 22.843], [9.533, 5.581, 21.264], [7.795, 7.978, 23.27], [9.531, 0.33, 21.252], [0.793, 7.976, 23.266], [4.318, 9.695, 19.63], [0.793, 4.167, 21.741], [7.756, 1.664, 19.374], [9.463, 4.433, 17.736], [9.512, 7.053, 17.407], [6.046, 8.3, 21.454], [6.064, 4.331, 17.574], [2.542, 5.58, 21.26], [9.563, 1.862, 17.535], [9.574, 5.89, 19.178], [7.79, 2.725, 23.268], [7.792, 9.416, 21.736], [9.539, 3.054, 21.452], [0.769, 3.183, 17.909], [9.542, 8.3, 21.451], [0.792, 9.415, 21.737], [7.787, 0.283, 23.21], [0.769, 4.459, 19.584], [6.067, 0.475, 19.115], [0.763, 9.721, 19.586], [9.538, 1.58, 22.838], [6.041, 3.054, 21.454], [2.51, 0.585, 19.163], [6.044, 5.582, 21.262], [2.406, 1.967, 17.602], [0.764, 6.965, 19.35], [4.06, 3.197, 17.815], [3.201, 0.339, 14.571], [4.294, 0.28, 23.208], [2.544, 3.051, 21.449], [0.793, 2.724, 23.261], [9.611, 0.494, 19.156], [6.04, 0.331, 21.25], [4.293, 7.975, 23.266], [7.717, 6.929, 19.241], [2.543, 8.301, 21.451], [7.719, 4.42, 19.61], [6.044, 6.829, 22.848], [2.616, 9.748, 17.732], [7.872, 8.39, 17.837], [6.041, 1.576, 22.838], [9.633, 9.756, 17.437], [4.267, 4.433, 19.521], [0.785, 0.283, 23.208], [7.832, 3.129, 18.029], [4.159, 8.673, 15.8], [2.508, 5.891, 19.138], [7.916, 9.633, 19.53], [4.418, 1.661, 19.115], [6.321, 1.714, 17.177], [7.79, 5.534, 23.226], [9.542, 6.831, 22.847], [4.29, 2.723, 23.268], [4.293, 4.167, 21.742], [2.54, 0.328, 21.256], [4.083, 3.404, 15.856], [4.293, 5.533, 23.217], [5.977, 7.078, 17.23], [8.937, 6.898, 13.112], [4.599, 5.991, 14.771], [3.194, 7.651, 11.437], [6.077, 9.543, 17.723], [9.365, 9.689, 14.05], [4.367, 6.962, 19.353], [10.416, 0.748, 15.608], [5.263, 8.588, 11.335], [8.163, 4.443, 12.686], [7.172, 5.836, 14.597], [5.82, 4.328, 15.266], [5.94, 2.277, 14.448], [4.18, 1.521, 12.899], [9.45, 5.196, 15.537], [2.426, 4.521, 17.607], [7.819, 0.525, 15.322], [2.472, 4.793, 14.93], [0.856, 8.38, 17.657], [1.32, 9.238, 15.477], [0.388, 7.974, 13.5]]}, "notes_on_the_results": {"known_limit": "Where our DFT code holds a lanthanide's 4f shell in the core, it uses pslibrary's PAW files with an added f projector. That projector was set by agreement with VASP, so a repeat in VASP isn't wholly independent. "}, "run_times": ["melt and quench of 2 cells with the learned potential PET-MAD, 64 runs (164 atoms): 2,383 to 6,488 s each on 4 vCPUs (AMD EPYC, Intel Xeon).", "r²SCAN relaxation in our DFT code, 128 runs (164 atoms): 178 to 1,226 s each on 16 vCPUs (AMD EPYC, Intel Xeon).", "HSE06 single point in our DFT code, 4 runs (164 atoms): 500 to 1,017 s each on 16 vCPUs (AMD EPYC, Intel Xeon)."]}